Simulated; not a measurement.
{"formula": "Na3Sr2EuBiSb2", "space_group": "Amm2", "property": "Bader charges", "method": {"name": "r²SCAN+rVV10, with Bader's analysis of the density", "program": "our DFT code", "known_error": "In our tests on over 100 crystals, our DFT code's and VASP's mean charges of an element differed by 0.01 e in the median, and by about 0.3 e at most, in perchlorates, where our DFT code's match a calculation with all the electrons."}, "notes": ["A Bader charge is not an oxidation state: in a salt it's usually smaller, and in an alloy it also counts how the atoms share the space.", "Our own script averages the atoms' charges, and gives any maximum of the density on a bond between two like atoms of a non-metal or metalloid to those atoms.", "The values leave out spin–orbit coupling.", "The remaining notes are on the crystal's structure and ground state.", "r²SCAN can make the volume of a compound of divalent Eu 5% too small.", "r²SCAN puts europium's filled 4f states too high, so the real gap may be much wider than r²SCAN's.", "The ground state's two gaps alone don't show whether spin–orbit coupling has inverted the bands.", "With spin–orbit coupling a gap in r²SCAN+rVV10 is usually too narrow, unless the bands are inverted, so it needn't be nearer the real one than the gap without.", "r²SCAN+rVV10 can choose the wrong magnetic order, or give one to a crystal that really has none."], "caution": "The crystal's structure or ground state is in some doubt; see the notes after the results.", "structure": {"cell": {"a": 4.853, "b": 14.169, "c": 8.234}, "sites": [["Na", "2a", 0, 0, 0], ["Na", "4d", 0, 0.1221, 0.366], ["Sr", "4e", 0.5, 0.2112, 0.0313], ["Eu", "2b", 0.5, 0, 0.6628], ["Bi", "2b", 0.5, 0, 0.2476], ["Sb", "4d", 0, 0.1647, 0.7422]], "relaxed_in": "r²SCAN+rVV10", "starting_structure": "a calculated one from the Open Quantum Materials Database"}, "values": {"mean_charges_e": {"Na": 0.77, "Sr": 1.38, "Eu": 1.26, "Bi": -2.12, "Sb": -2.1}, "mean_basin_volumes_Å3": {"Na": 10.3, "Sr": 23.0, "Eu": 25.7, "Bi": 64.8, "Sb": 57.8}}, "ground_state": {"method": "r²SCAN+rVV10", "program": "our DFT code", "energy_above_hull_meV_per_atom": 2, "magnetic_order": "ferromagnetic", "kind_of_order_is_decided_in_this_method": false}, "notes_on_the_results": {"notes": ["The remaining notes are on the crystal's structure and ground state.", "The magnetic order is undecided, since the lowest states are too close to rank with confidence.", "The gap depends on the order: in r²SCAN+rVV10 and on the same k-points, another state, with opposed spins and no net moment, has a gap that is 0.11 eV wider."]}, "run_times": {"this_property": ["Our DFT code, r²SCAN+rVV10 single point with Bader charges (9 atoms, 240 k-points, spin-polarised): 34 s on 16 vCPUs (AMD EPYC)."]}}